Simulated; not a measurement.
{"formula": "Cs2ZnSnCl6", "space_group": "Fm-3m", "property": "band gap", "method": {"name": "HSE06, without phonons or spin–orbit coupling, but for the values that name the coupling", "program": "dft", "known_error": "In our tests on 31 oxides and halides of Zn, Cd, Ga, In, Ge, Sn or Sb, HSE06's gap was nearly always narrower than the measured one, by 0.55 eV on average."}, "notes": ["HSE06's band edges were sought on its k-mesh, at points where the ground state's bands lie at or near their edges, and where its own levels pointed to a narrower gap. So a place that symmetry doesn't fix is usually taken from those bands, and is only rough.", "The change that spin–orbit coupling makes to the gap is from HSE06 made self-consistent with it.", "Coordinates of k are in the reciprocal axes of the conventional cell."], "structure": {"cell": {"a": 10.466}, "sites": [["Cs", "8c", 0.25, 0.25, 0.25], ["Zn", "4a", 0, 0, 0], ["Sn", "4b", 0.5, 0.5, 0.5], ["Cl", "24e", 0.2349, 0, 0]], "relaxed_in": "r²SCAN+rVV10", "starting_structure": "a calculated one from the Alexandria database"}, "values": {"band_gap_eV": 2.67, "gap_type": "indirect", "valence_top_at": "X", "conduction_bottom_at": "L", "least_direct_gap_eV": 3.49, "least_direct_gap_at": "near k = (0.57, 0.51, 0.42)", "band_gap_with_spin_orbit_eV": 2.65, "least_direct_gap_with_spin_orbit_eV": 3.47}, "ground_state": {"method": "r²SCAN+rVV10", "program": "dft", "energy_above_hull_meV_per_atom": 28, "band_gap_eV": 2.11, "band_gap_with_spin_orbit_eV": 2.08, "magnetic_order": "none"}, "run_times": {"this_property": ["HSE06 single point with band energies, 2 runs (10 atoms): 11 s (3×3×3 k-mesh, bands at 4 k-points) and 15 s (16 k-points, bands at 2 k-points) on 16 vCPUs (Intel Xeon).", "HSE06+SOC single point with band energies (10 atoms, 16 k-points, bands at 2 k-points): 74 s on 16 vCPUs (Intel Xeon).", "Together these used 27 vCPU-minutes."]}}